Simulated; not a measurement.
{"material": "amorphous SiO₂/largely crystalline HfO₂ with an oxide layer of 75% Pr and 25% Sc", "family": "dipole layers between amorphous silica and largely crystalline hafnia", "design": {"dopant": "Pr", "codopant": "Sc", "share": 25}, "added_cations_1e14_per_cm2": {"Pr": 5.44, "Sc": 1.81}, "method": "Learned potentials made this structure. NEP89 quenched the two films, and PET-MAD relaxed them, and then, with every mass set to 25 u, melted the middle of the stack at 5000 K, held it at 3200 K for 4.5 ps, cooled it to 1400 K in 9 ps and then to 100 K, and relaxed it. r²SCAN in our DFT code at 500 eV (PAW, Γ point, dipole correction) then relaxed it for up to 12 steps, towards 0.12 eV/Å. Atoms tagged 0 stayed where the potentials put them, and those tagged 2 moved as one body. The undoped stacks' and crystalline oxides' values were calculated beforehand in our DFT code, with the same PAW files. A threshold shift is the vacuum step of a blank, which is the same stack with a layer of HfO₂, less this stack's. The learned potential is poor for open 4f shells, so it melted La in place of Pr, and only the DFT relaxation tells the two apart. There Pr is trivalent, with its 4f electrons held in the core, so their levels are left out of the gap.", "check_against_measurements": "This method missed its check: for six elements, differences between mean shifts were 0.32 V off, where 0.25 was allowed and predicting no change gives 0.44. That supports a large change's direction, and not its size. The other quantities are unchecked. No measured shift was compared for Pr. Measured with Sc alone, in other stacks: −0.05 V for a whole film of its oxide, with fixed charge taken out (Adachi et al., ECS Transactions 11(4), 157, 2007).", "limits": "There is no silicon channel, gate metal or fixed charge, and the layer was put at the interface by hand. The potentials have no explicit long-range electrostatics. PET-MAD's energies favour large dipoles more than r²SCAN's do, so it probably exaggerates differences between layers. The slab's free faces can set its gap. The melt's height is fixed by an assumed volume for each oxide, which the added thickness mostly repeats.", "note": "This is one small glass. Its step scatters from glass to glass by 0.6 to 1.2 V, depending on the layer, so only the mean of many is a prediction. A state's shares are as our DFT code divides it among the atoms, and another division would give other shares.", "caution": "Some of these results are doubtful; see the notes after them.", "zero_of_the_shifts": "The blank only adds HfO₂ to HfO₂, which should shift nothing, yet its vacuum step lies 0.26 ± 0.05 V from that of the stack with no layer, for an unknown cause. So the zero of these shifts is unsure by about that much, and those from the blank were mostly more negative than the measured ones.", "threshold_shift_of_all_cells_V": {"mean": -0.651, "standard_error": 0.072, "cells": 128, "mean_from_the_stack_with_no_layer": -0.387}, "r2SCAN": {"vacuum_step_hafnia_less_silica_eV": -0.175, "slab_gap_eV": 4.115, "highest_filled_state_shares": {"Si": 0.01, "O": 0.95, "Hf": 0.04, "Sc": 0.0, "Pr": 0.01}, "lowest_empty_state_shares": {"Si": 0.02, "O": 0.38, "Hf": 0.11, "Sc": 0.28, "Pr": 0.21}, "threshold_shift_V": -1.365, "largest_force_left_eV_per_angstrom": 0.107, "dopants": {"Pr": {"effective_coordination_number": 5.49, "oxygen_bond_angstrom": 2.411, "share_of_its_oxygens_on_Si": 0.33, "share_of_its_oxygens_on_Hf": 0.67}, "Sc": {"effective_coordination_number": 5.06, "oxygen_bond_angstrom": 2.077, "share_of_its_oxygens_on_Si": 0.45, "share_of_its_oxygens_on_Hf": 0.55}}, "Si_O_Si_bridges": 42, "oxygens_on_one_Si": 12, "O_O_bonds": 0}, "structure_from_the_learned_potentials": {"cell_angstrom": [10.5, 10.5, 30.0], "elements": "Si O Si O O O O Si Si Si O Si Si O O O O O Si O O O Si Si O O Si O O Si Si O Si O O O O O Si O O Si O O O O O Si Si O O O O Si Si O O O O O O Si Si O O O O Si O Si O O O Hf Hf O Hf Hf O Hf Hf O O O O O O O O O Hf Hf Hf O O O O O O O Hf Hf Hf Hf O O O O Hf O O O Hf O O Hf O O O O O Hf O O O O O Hf O O O O Hf O Hf Hf Hf Hf O O O O O Hf O Sc Pr Pr O O O O O O O Pr O Pr O O Sc Pr Pr O", "tags": "11111001000011011001110101010110000100111000010100101100000111001011101122211121121121111122211112121112121211111212221211212212111211111211122111111111111111111111", "positions_angstrom": [[6.28, 6.908, 9.848], [9.028, 0.49, 13.068], [1.698, 4.571, 10.945], [3.678, 1.288, 12.535], [6.473, 1.867, 14.883], [4.228, 0.771, 6.305], [3.615, 0.023, 8.66], [9.868, 6.159, 10.354], [8.544, 1.323, 6.421], [1.654, 8.799, 6.925], [7.317, 7.693, 6.402], [6.32, 3.353, 6.457], [7.441, 6.254, 14.985], [7.036, 3.081, 10.48], [10.498, 6.438, 8.846], [6.35, 6.141, 11.237], [8.925, 4.849, 10.419], [3.289, 8.769, 6.756], [4.272, 9.977, 7.275], [7.562, 7.021, 13.563], [0.861, 0.868, 12.483], [8.805, 5.62, 15.548], [1.027, 1.058, 6.137], [5.787, 2.96, 9.481], [3.034, 5.487, 8.322], [7.195, 0.386, 10.117], [7.544, 6.204, 7.045], [9.034, 7.342, 11.129], [8.376, 9.32, 8.286], [6.476, 9.672, 10.925], [8.323, 3.637, 11.319], [3.107, 3.1, 7.431], [0.102, 6.146, 7.267], [7.594, 2.522, 5.873], [7.888, 10.376, 6.005], [9.491, 2.529, 11.369], [9.104, 5.886, 6.738], [1.35, 9.315, 8.467], [3.877, 0.851, 10.988], [9.73, 0.191, 10.333], [0.705, 5.82, 11.2], [2.081, 4.222, 7.967], [1.308, 1.248, 7.742], [0.946, 4.78, 6.959], [2.177, 1.953, 5.358], [4.701, 1.98, 10.172], [8.712, 1.345, 8.066], [8.463, 7.955, 12.547], [7.343, 9.203, 7.005], [6.665, 4.953, 6.465], [7.773, 3.932, 12.808], [1.139, 9.95, 5.878], [7.286, 9.137, 12.254], [4.0, 5.566, 9.559], [8.544, 0.18, 9.19], [5.803, 9.532, 7.397], [6.145, 2.661, 7.936], [0.892, 7.412, 6.617], [7.179, 6.339, 8.624], [6.328, 5.071, 14.851], [1.495, 3.852, 9.468], [9.882, 1.024, 11.798], [2.012, 0.276, 8.853], [4.918, 3.121, 5.62], [3.221, 5.246, 10.961], [10.025, 1.533, 5.776], [2.312, 0.718, 10.4], [5.609, 8.134, 16.626], [5.114, 4.417, 9.49], [3.613, 2.255, 6.131], [4.696, 6.986, 9.432], [6.589, 8.467, 9.914], [2.007, 9.703, 22.793], [9.013, 8.031, 23.923], [0.274, 5.595, 22.315], [5.439, 0.663, 19.168], [9.002, 2.662, 21.696], [9.056, 2.208, 17.484], [9.022, 4.605, 22.82], [3.548, 5.355, 15.488], [5.514, 7.58, 19.983], [7.264, 6.786, 24.051], [0.309, 1.139, 17.76], [3.644, 6.216, 20.375], [5.511, 1.639, 23.497], [1.584, 1.235, 15.033], [7.112, 8.862, 20.39], [3.378, 0.678, 17.41], [0.239, 6.299, 20.456], [7.37, 6.318, 20.353], [3.754, 0.304, 23.33], [7.255, 0.303, 23.342], [5.51, 8.04, 23.916], [3.758, 8.789, 20.16], [3.768, 3.705, 21.296], [9.705, 4.046, 18.095], [8.958, 1.693, 19.65], [3.765, 9.226, 24.633], [9.063, 9.631, 19.054], [9.014, 1.635, 23.513], [0.197, 0.231, 19.647], [2.282, 2.296, 13.49], [3.541, 0.172, 19.424], [3.774, 5.598, 22.313], [1.968, 1.302, 19.96], [2.012, 1.639, 23.495], [0.336, 8.858, 20.612], [2.002, 7.132, 22.116], [0.651, 4.908, 19.073], [3.912, 1.157, 21.444], [7.21, 1.144, 21.444], [4.117, 4.203, 17.082], [2.048, 2.63, 21.571], [5.524, 4.612, 22.81], [7.324, 3.687, 21.285], [0.252, 0.301, 23.34], [5.504, 7.132, 22.111], [3.763, 6.784, 24.054], [5.412, 6.086, 18.628], [0.259, 9.221, 24.642], [4.067, 6.344, 13.688], [8.994, 7.863, 20.123], [7.253, 9.224, 24.642], [5.627, 9.373, 15.535], [2.023, 4.609, 22.812], [0.264, 6.78, 24.06], [5.466, 3.238, 19.448], [7.278, 5.596, 22.313], [0.236, 3.72, 21.05], [1.734, 9.483, 18.582], [9.158, 2.064, 15.507], [5.512, 9.704, 22.781], [7.358, 0.209, 19.513], [1.638, 6.559, 18.373], [4.097, 4.571, 19.074], [1.596, 0.047, 16.649], [5.548, 2.726, 21.643], [2.009, 8.035, 23.922], [2.217, 3.823, 19.262], [9.718, 8.425, 13.432], [0.116, 1.164, 21.532], [9.016, 7.128, 22.115], [9.007, 9.699, 22.796], [1.944, 7.747, 20.014], [6.986, 7.268, 16.218], [0.343, 10.014, 14.007], [7.821, 0.026, 15.081], [5.378, 2.035, 17.038], [3.533, 3.651, 14.296], [7.377, 3.394, 16.97], [5.731, 8.609, 18.14], [10.194, 9.683, 15.896], [1.591, 3.55, 12.144], [9.298, 6.913, 18.36], [1.702, 5.791, 15.636], [5.342, 4.707, 12.655], [4.32, 7.257, 16.152], [3.989, 8.523, 14.043], [7.546, 0.778, 17.491], [2.037, 9.095, 15.015], [7.767, 3.36, 14.878], [0.133, 7.208, 16.312], [7.558, 5.363, 18.091], [4.906, 10.047, 11.245]]}, "structure_after_r2SCAN": {"cell_angstrom": [10.5, 10.5, 30.0], "elements": "Si O Si O O O O Si Si Si O Si Si O O O O O Si O O O Si Si O O Si O O Si Si O Si O O O O O Si O O Si O O O O O Si Si O O O O Si Si O O O O O O Si Si O O O O Si O Si O O O Hf Hf O Hf Hf O Hf Hf O O O O O O O O O Hf Hf Hf O O O O O O O Hf Hf Hf Hf O O O O Hf O O O Hf O O Hf O O O O O Hf O O O O O Hf O O O O Hf O Hf Hf Hf Hf O O O O O Hf O Sc Pr Pr O O O O O O O Pr O Pr O O Sc Pr Pr O", "tags": "11111001000011011001110101010110000100111000010100101100000111001011101122211121121121111122211112121112121211111212221211212212111211111211122111111111111111111111", "positions_angstrom": [[6.269, 6.941, 9.826], [9.023, 0.553, 12.996], [1.677, 4.62, 10.923], [3.657, 1.316, 12.526], [6.444, 2.062, 14.737], [4.228, 0.771, 6.305], [3.615, 0.023, 8.66], [9.881, 6.222, 10.35], [8.544, 1.323, 6.421], [1.654, 8.799, 6.925], [7.317, 7.693, 6.402], [6.32, 3.353, 6.457], [7.42, 6.398, 14.864], [7.027, 3.13, 10.455], [10.498, 6.438, 8.846], [6.368, 6.17, 11.192], [8.952, 4.909, 10.391], [3.289, 8.769, 6.756], [4.272, 9.977, 7.275], [7.569, 7.12, 13.439], [0.858, 0.958, 12.396], [8.792, 5.801, 15.442], [1.027, 1.058, 6.137], [5.781, 2.987, 9.471], [3.034, 5.487, 8.322], [7.173, 0.425, 10.066], [7.544, 6.204, 7.045], [9.052, 7.434, 11.063], [8.376, 9.32, 8.286], [6.47, 9.716, 10.889], [8.325, 3.699, 11.261], [3.107, 3.1, 7.431], [0.102, 6.146, 7.267], [7.594, 2.522, 5.873], [7.888, 10.376, 6.005], [9.464, 2.565, 11.263], [9.104, 5.886, 6.738], [1.35, 9.315, 8.467], [3.87, 0.888, 10.985], [9.734, 0.192, 10.311], [0.74, 5.918, 11.176], [2.081, 4.222, 7.967], [1.308, 1.248, 7.742], [0.946, 4.78, 6.959], [2.177, 1.953, 5.358], [4.687, 2.026, 10.175], [8.712, 1.345, 8.066], [8.498, 8.056, 12.482], [7.343, 9.203, 7.005], [6.665, 4.953, 6.465], [7.785, 4.037, 12.732], [1.139, 9.95, 5.878], [7.324, 9.23, 12.191], [4.007, 5.574, 9.55], [8.544, 0.18, 9.19], [5.803, 9.532, 7.397], [6.145, 2.661, 7.936], [0.892, 7.412, 6.617], [7.179, 6.339, 8.624], [6.318, 5.215, 14.746], [1.475, 3.874, 9.458], [9.876, 1.087, 11.738], [2.012, 0.276, 8.853], [4.918, 3.121, 5.62], [3.236, 5.202, 10.942], [10.025, 1.533, 5.776], [2.316, 0.736, 10.386], [5.581, 8.319, 16.431], [5.127, 4.444, 9.435], [3.613, 2.255, 6.131], [4.678, 7.006, 9.424], [6.555, 8.505, 9.883], [2.016, 9.953, 22.566], [9.022, 8.281, 23.697], [0.282, 5.845, 22.088], [5.45, 0.903, 18.978], [9.014, 2.917, 21.483], [9.076, 2.427, 17.338], [9.031, 4.855, 22.594], [3.527, 5.542, 15.286], [5.507, 7.821, 19.762], [7.272, 7.036, 23.825], [0.313, 1.328, 17.58], [3.643, 6.461, 20.143], [5.52, 1.889, 23.271], [1.525, 1.414, 14.929], [7.103, 9.088, 20.174], [3.386, 0.905, 17.226], [0.258, 6.551, 20.229], [7.395, 6.551, 20.124], [3.763, 0.554, 23.104], [7.264, 0.553, 23.115], [5.519, 8.29, 23.69], [3.769, 9.028, 19.974], [3.784, 3.952, 21.075], [9.716, 4.271, 17.917], [8.968, 1.925, 19.456], [3.774, 9.476, 24.407], [9.07, 9.872, 18.876], [9.022, 1.885, 23.287], [0.207, 0.463, 19.472], [2.273, 2.408, 13.421], [3.562, 0.407, 19.242], [3.782, 5.848, 22.087], [1.979, 1.549, 19.746], [2.021, 1.889, 23.269], [0.346, 9.097, 20.416], [2.011, 7.382, 21.89], [0.666, 5.144, 18.859], [3.922, 1.405, 21.223], [7.215, 1.39, 21.226], [4.125, 4.392, 16.872], [2.059, 2.878, 21.345], [5.532, 4.862, 22.584], [7.33, 3.933, 21.065], [0.261, 0.551, 23.114], [5.513, 7.381, 21.884], [3.772, 7.034, 23.828], [5.428, 6.32, 18.405], [0.268, 9.471, 24.415], [4.106, 6.493, 13.507], [9.004, 8.096, 19.902], [7.262, 9.474, 24.415], [5.657, 9.516, 15.297], [2.031, 4.859, 22.585], [0.272, 7.03, 23.834], [5.47, 3.474, 19.215], [7.287, 5.846, 22.086], [0.244, 3.976, 20.822], [1.76, 9.704, 18.416], [9.173, 2.231, 15.36], [5.521, 9.954, 22.555], [7.356, 0.431, 19.328], [1.625, 6.807, 18.126], [4.114, 4.813, 18.847], [1.619, 0.215, 16.531], [5.556, 2.971, 21.43], [2.018, 8.285, 23.695], [2.234, 4.078, 19.043], [9.759, 8.474, 13.381], [0.131, 1.431, 21.322], [9.025, 7.378, 21.889], [9.016, 9.949, 22.569], [1.951, 7.984, 19.788], [6.953, 7.42, 16.082], [0.345, 10.124, 13.924], [7.814, 0.214, 15.019], [5.39, 2.264, 16.912], [3.543, 3.804, 14.108], [7.405, 3.59, 16.828], [5.687, 8.86, 17.924], [10.163, 9.824, 15.78], [1.466, 3.618, 12.116], [9.309, 7.159, 18.132], [1.684, 5.915, 15.397], [5.36, 4.742, 12.618], [4.278, 7.462, 15.964], [3.974, 8.702, 13.874], [7.551, 0.984, 17.317], [2.024, 9.266, 14.899], [7.777, 3.507, 14.77], [0.106, 7.381, 16.103], [7.584, 5.596, 17.897], [4.901, 10.084, 11.243]]}, "notes_on_the_results": {"known_limit": "Where our DFT code holds a lanthanide's 4f shell in the core, it uses pslibrary's PAW files with an added f projector. That projector was set by agreement with VASP, so a repeat in VASP isn't wholly independent. "}, "run_times": ["melt and quench of 2 cells with the learned potential PET-MAD, 64 runs (164 atoms): 2,229 to 6,141 s each on 4 vCPUs (AMD EPYC, Intel Xeon).", "r²SCAN relaxation in our DFT code, 128 runs (164 atoms): 141 to 1,591 s each on 16 vCPUs (AMD EPYC, Intel Xeon).", "HSE06 single point in our DFT code, 4 runs (164 atoms): 401 to 1,098 s each on 16 vCPUs (AMD EPYC, Intel Xeon)."]}